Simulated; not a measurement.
{"series": "The size of Sb on a site of Si in metals", "what_changes": "the host", "about": "These values are gathered from the members' own records, and the series may have further members that aren't given here. A pair of members is compared in the methods that have both. The methods disagree on it if two put it in opposite orders, each by more than any stated margin, and it's otherwise too close to tell if one is within that margin. Signs are counted likewise. A percentage is null where the mean size is within the margin. Agreement between methods doesn't show that they're right.", "quantities": [{"quantity": "the relaxation volume, in Å³", "methods_and_checks": ["Plane-wave PAW DFT, from supercells' stresses, with each method on its own lattice. On about 4×4×4 k-points the main method (PBEsol, or RPBE in Fe, Co and Ni) missed 63 measured volumes of solutes and vacancies in elemental metals by just over 25% of their mean size on average, with every clear sign right, which narrowly fails a mark that was set beforehand. It was worst in iron and for both vacancies that were checked, whose contractions came out about twice the measured ones. No compound was checked. The series' departures from straight lines depend on the k-mesh, and are unsure."], "members": [{"member": "B20 CoSi", "PBEsol": 9.4, "r²SCAN": 9.7, "RPBE": 10.4}, {"member": "C11b MoSi2", "PBEsol": 9.2, "r²SCAN": 9.7, "RPBE": 10.0}, {"member": "C54 TiSi2", "PBEsol": 9.4, "r²SCAN": 10.0, "RPBE": 10.5}, {"member": "fluorite-type CoSi2", "PBEsol": 9.7, "r²SCAN": 9.9, "RPBE": 10.7}, {"member": "fluorite-type NiSi2", "PBEsol": 13.4, "r²SCAN": 14.2, "RPBE": 14.8}, {"member": "orthorhombic NiSi", "PBEsol": 10.0, "r²SCAN": 10.5, "RPBE": 11.1}], "agreement": {"margin": 0.7, "all methods": {"on_each_member's_sign": {"agree": 6, "disagree": 0}, "on_each_pair's_order": {"agree": 6, "disagree": 0, "too_close_to_tell": 9}}, "r²SCAN against PBEsol": {"on_each_member's_sign": {"agree": 6, "disagree": 0}, "on_each_pair's_order": {"agree": 6, "disagree": 0, "too_close_to_tell": 9}, "mean_difference": 0.483, "mean_absolute_difference_as_percent_of_the_mean_size": 4.7, "mean_absolute_difference_in_changes_between_members_as_percent_of_their_mean_size": 16.9}, "RPBE against PBEsol": {"on_each_member's_sign": {"agree": 6, "disagree": 0}, "on_each_pair's_order": {"agree": 6, "disagree": 0, "too_close_to_tell": 9}, "mean_difference": 1.07, "mean_absolute_difference_as_percent_of_the_mean_size": 10.5, "mean_absolute_difference_in_changes_between_members_as_percent_of_their_mean_size": 14.7}}}]}